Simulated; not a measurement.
{"formula": "Y3Rh2AgIn3", "space_group": "P-62m", "property": "relaxed structure and formation energy", "method": {"name": "r²SCAN", "program": "dft", "known_error": "On alloys and other crystals with few anions or none in our tests, it missed measured formation enthalpies by 0.05 eV per atom and volumes by 1.5% on average. Its competing phases and elements may have used any of our builds. Put on one zero, their energies agreed within 0.13 meV per atom in nine of ten, but about one magnetic run in fifty ended in another state."}, "notes": ["A learned potential took the relaxation's first steps, and DFT finished it. No distortion of lower symmetry was looked for, except any that an order of spins or orbitals brings, so the crystal may be unstable against one.", "The hull is built from a list of measured and predicted phases of these elements, in the same method. Most of those were relaxed by a learned potential and then loosely by DFT, which in a few left the potential's cell as it was.", "In our tests the cohesive energies of 22 transition metals missed by 0.4 eV per atom on average, and a compound carries its elements' errors in proportion.", "The states at the Fermi level are averaged over about 0.1 eV.", "The formation energy is relative to hcp Y (ferromagnetic in r²SCAN, unlike the real metal; the moments lower that metal by about 40 meV per Y atom), fcc Rh, fcc Ag and tetragonal In.", "Our list of phases has no other structure of this formula, so none was compared."], "values": {"formation_energy_eV_per_atom": -0.717, "energy_above_hull_meV_per_atom": 13, "cohesive_energy_eV_per_atom": 4.42, "band_gap_eV": 0.0, "states_at_fermi_level_per_eV_per_atom": 0.64, "unenhanced_sommerfeld_coefficient_mJ_per_K2_per_mol_of_atoms": 1.5, "density_g_per_cm3": 7.85, "volume_Å3_per_atom": 21.74, "magnetic_order": "none", "dimensions_of_bonding": 3, "is_polar": false, "nearest_neighbours_Å": {"Ag–In": 2.81, "Rh–In": 2.84, "Y–Rh": 3.01}, "neighbours": {"Y": "4 Rh at 3.01 Å, 6 In (2 at 3.12 and 4 at 3.38 Å) and 1 Ag at 3.16 Å", "Rh": "3 In at 2.84 Å and 6 Y at 3.01 Å", "Ag": "6 In at 2.81 Å and 3 Y at 3.16 Å", "In": "2 Ag at 2.81 Å, 2 Rh at 2.84 Å and 6 Y (2 at 3.12 and 4 at 3.38 Å)"}, "shortest_distances_of_other_pairs_Å": {"In–In": 3.56, "Y–Y": 3.84, "Rh–Rh": 3.84, "Ag–Ag": 3.84}, "lowest_mixture_of_other_formulas": [{"formula": "YRhIn", "space_group": "Pnma", "share_of_atoms": 0.667, "formation_energy_eV_per_atom": -0.839, "structure_is_by_analogy": true}, {"formula": "YAgIn", "space_group": "P-62m", "share_of_atoms": 0.333, "formation_energy_eV_per_atom": -0.513, "structure_is_by_analogy": true}], "energy_above_that_mixture_meV_per_atom": 13}, "structure": {"cell": {"a": 7.674, "c": 3.837}, "sites": [["Y", "3f", 0.4119, 0, 0], ["Rh", "2d", "1/3", "2/3", 0.5], ["Ag", "1a", 0, 0, 0], ["In", "3g", 0.7323, 0, 0.5]], "relaxed_in": "r²SCAN", "before_relaxation": {"source": "a calculated one from the Open Quantum Materials Database", "space_group": "P-62m", "cell": {"a": 7.625, "c": 3.95}, "sites": [["Y", "3f", 0.4131, 0, 0], ["Rh", "2d", "1/3", "2/3", 0.5], ["Ag", "1a", 0, 0, 0], ["In", "3g", 0.7342, 0, 0.5]]}}, "notes_on_the_results": {"notes": ["No lower state came from starting with parallel or opposed spins."]}, "run_times": {"relaxation_and_ground_state": ["The learned potential PET-MAD, first guess at the structure, which DFT may not use (9 atoms): 14 s on 4 vCPUs (AMD EPYC).", "r²SCAN single point, 9 runs (9 atoms): from 11 s (225 k-points, light settings) to 26 s (637 k-points) on 4 vCPUs, summing to 2.5 min.", "r²SCAN single point, 3 runs (18 atoms, spin-polarised, light settings): from 13 s (5×5×5 k-mesh) to 27 s (162 k-points) on 16 vCPUs (AMD EPYC), summing to 57 s.", "r²SCAN relaxation (9 atoms, 250 k-points, 5 steps): 31 s on 4 vCPUs (Intel Xeon).", "r²SCAN relaxation (9 atoms, 637 k-points, 6 steps): 20 s on 16 vCPUs (AMD EPYC).", "r²SCAN single point with band energies (9 atoms, 250 k-points, bands at 128 k-points): 13 s on 16 vCPUs (AMD EPYC).", "Together these used 37 vCPU-minutes."]}}